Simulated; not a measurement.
{"formula": "MgFe2O4", "space_group": "P4_122", "property": "magnetic ground state among collinear orders", "method": {"name": "r²SCAN+U (U = 2.5 eV on Fe)", "program": "dft", "known_error": "On oxides and halides with a U in our tests, it told rightly whether a magnet has a net moment or is an antiferromagnet in 158 of 184, missed measured ordered moments by 0.3 μB on average, and gave an order to 10 of 11 that really have none. Its competing phases and elements may have used any of our builds. Put on one zero, their energies agreed within 0.13 meV per atom in nine of ten, but about one magnetic run in fifty ended in another state."}, "notes": ["The moments are spins alone, and a site's is that within a sphere whose radius is about 0.4 of its atom's shortest bond.", "A label such as Fe1 counts that element's sites, in the structure's order.", "In our tests on oxides, the gap in r²SCAN with a U missed measured ones by 0.5 eV on average, and was about as often too wide as too narrow."], "caution": "Some of these results are doubtful; see the notes after them.", "values": {"magnetic_order": "ferrimagnetic", "kind_of_order_is_decided_in_this_method": true, "net_moment_μB_per_formula_unit": 0.0, "site_moments_μB": {"Fe1": 3.93, "Fe2": -3.78, "O1": -0.04, "O2": 0.04}, "list_of_orders": [{"order": "the ground state's order (spins opposed in none of the Fe1–Fe1 pairs at 3.02 Å, all of the Fe1–Fe2 pairs at 3.46 Å and all at 3.49 Å)", "energy_meV_per_magnetic_atom": -210}, {"order": "spins opposed in none of the Fe1–Fe1 pairs at 3.02 Å, 3/4 of the Fe1–Fe2 pairs at 3.46 Å and 3/4 at 3.49 Å", "energy_meV_per_magnetic_atom": -163}, {"order": "spins opposed in half of the Fe1–Fe1 pairs at 3.02 Å, 3/4 of the Fe1–Fe2 pairs at 3.46 Å and 3/4 at 3.49 Å", "energy_meV_per_magnetic_atom": -157}, {"order": "spins opposed in all of the Fe1–Fe1 pairs at 3.02 Å, half of the Fe1–Fe2 pairs at 3.46 Å and half at 3.49 Å", "energy_meV_per_magnetic_atom": -113}, {"order": "parallel spins", "energy_meV_per_magnetic_atom": 0}]}, "measured": ["Measured on MgFe2O4 (spinel, Fd-3m): saturation moment per atom 0.157 μB (extrapolated to 0 K).", "Measured on MgFe2O4 (spinel, Fd-3m): saturation moment per atom 0.157 μB (0 K)."], "structure": {"cell": {"a": 5.926, "c": 8.375}, "sites": [["Mg", "4a", 0, 0.2476, 0], ["Fe", "4b", 0.5, 0.2443, 0], ["Fe", "4c", 0.2502, 0.2502, 0.375], ["O", "8d", 0.0137, 0.2563, 0.7525], ["O", "8d", 0.2556, 0.4891, 0.9913]], "relaxed_in": "r²SCAN+U (U = 2.5 eV on Fe)", "starting_structure": "a calculated one from the Open Quantum Materials Database"}, "ground_state": {"method": "r²SCAN+U", "program": "dft", "energy_above_hull_meV_per_atom": 0}, "notes_on_the_results": {"notes": ["By their coarse meshes of k-points, the list's energies can be several meV off.", "Spins are parallel out to 3.00 Å, and opposed in all of the Fe1–Fe2 pairs at 3.45 Å and in all at 3.47 Å.", "This is the lowest state found from 32 collinear starts. The list's distances and energies, per Fe, are from rougher runs with fewer k-points, on the structure relaxed from parallel spins. With the two compared states relaxed and with the full k-points, this state lies 220 meV per Fe below parallel spins. The list leaves out further states, from −146 up."]}}